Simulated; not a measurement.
{"material": "amorphous SiO₂/largely crystalline HfO₂ with an oxide layer of 75% Ag and 25% B", "family": "dipole layers between amorphous silica and largely crystalline hafnia", "design": {"dopant": "B", "codopant": "Ag", "share": 75}, "added_cations_1e14_per_cm2": {"Ag": 5.44, "B": 1.81}, "method": "Learned potentials made this structure. NEP89 quenched the two films, and PET-MAD relaxed them, and then, with every mass set to 25 u, melted the middle of the stack at 5000 K, held it at 3200 K for 4.5 ps, cooled it to 1400 K in 9 ps and then to 100 K, and relaxed it. r²SCAN at 500 eV (PAW, Γ point, dipole correction) then relaxed it for up to 12 steps, towards 0.12 eV/Å. Atoms tagged 0 stayed where the potentials put them, and those tagged 2 moved as one body. The undoped stacks' and crystalline oxides' values were calculated beforehand in the DFT code, with the same PAW files. A threshold shift is the vacuum step of a blank, which is the same stack with a layer of HfO₂, less this stack's.", "check_against_measurements": "This method missed its check: for six elements, differences between mean shifts were 0.32 V off, where 0.25 was allowed and predicting no change gives 0.44. That supports a large change's direction, and not its size. The other quantities are unchecked. No measured shift was compared for Ag. No measured shift was compared for B.", "limits": "There is no silicon channel, gate metal or fixed charge, and the layer was put at the interface by hand. The potentials have no explicit long-range electrostatics. PET-MAD's energies favour large dipoles more than r²SCAN's do, so it probably exaggerates differences between layers. The slab's free faces can set its gap. The melt's height is fixed by an assumed volume for each oxide, which the added thickness mostly repeats.", "note": "This is one small glass. Its step scatters from glass to glass by 0.6 to 1.2 V, depending on the layer, so only the mean of many is a prediction. A state's shares are as the DFT code divides it among the atoms, and another division would give other shares.", "zero_of_the_shifts": "The blank only adds HfO₂ to HfO₂, which should shift nothing, yet its vacuum step lies 0.26 ± 0.05 V from that of the stack with no layer, for an unknown cause. So the zero of these shifts is unsure by about that much, and those from the blank were mostly more negative than the measured ones.", "threshold_shift_of_all_cells_V": {"mean": -0.777, "standard_error": 0.094, "cells": 124, "mean_from_the_stack_with_no_layer": -0.51}, "r2SCAN": {"vacuum_step_hafnia_less_silica_eV": -1.115, "slab_gap_eV": 1.807, "highest_filled_state_shares": {"O": 0.37, "Si": 0.01, "Hf": 0.01, "Ag": 0.61, "B": 0.0}, "lowest_empty_state_shares": {"O": 0.37, "Si": 0.02, "Hf": 0.05, "Ag": 0.56, "B": 0.01}, "threshold_shift_V": -0.53, "largest_force_left_eV_per_angstrom": 1.145, "dopants": {"Ag": {"effective_coordination_number": 3.36, "oxygen_bond_angstrom": 2.295, "share_of_its_oxygens_on_Si": 0.42, "share_of_its_oxygens_on_Hf": 0.63}, "B": {"effective_coordination_number": 2.99, "oxygen_bond_angstrom": 1.378, "share_of_its_oxygens_on_Si": 0.33, "share_of_its_oxygens_on_Hf": 0.67}}, "Si_O_Si_bridges": 46, "oxygens_on_one_Si": 5, "O_O_bonds": 0}, "structure_from_the_learned_potentials": {"cell_angstrom": [10.5, 10.5, 28.0], "elements": "O Si Si O O Si Si O O Si O O Si O O O O O Si O O O O O O O O O Si O O Si O O O Si Si O O O Si O O O Si O O Si O O Si Si Si O Si O O O O Si O O Si Si Si O Si Si O O O O O O Hf O Hf Hf O O O O Hf Hf O Hf O O O O O O Hf Hf O O Hf Hf O O Hf O O Hf Hf O O O O Hf Hf O O Hf O O Hf O O O O O Hf O O Hf O Hf O Hf O O O O Hf O O O Hf O O O O Hf O O Ag O B Ag O Ag O Ag Ag O Ag B", "tags": "01110100000101101000111101010101000000001111011110100011100101011101100111221122212122111222121122112212222111121121112212121211122222121122112111111111111111", "positions_angstrom": [[0.079, 10.281, 7.493], [8.777, 3.763, 11.179], [6.673, 5.645, 10.541], [1.176, 3.696, 9.672], [1.404, 2.57, 7.29], [6.9, 3.314, 8.948], [5.028, 10.358, 6.858], [2.867, 2.865, 5.179], [10.083, 4.404, 7.513], [9.795, 4.608, 5.902], [2.537, 8.238, 8.262], [6.231, 4.768, 9.244], [1.362, 2.436, 5.668], [8.932, 8.252, 11.432], [1.104, 1.872, 11.514], [9.0, 10.304, 5.334], [7.594, 6.799, 9.842], [5.268, 10.115, 8.437], [1.043, 3.939, 8.089], [8.203, 4.44, 5.55], [8.608, 9.16, 8.966], [5.591, 6.34, 11.516], [2.212, 4.126, 12.222], [0.527, 8.945, 9.984], [4.459, 1.349, 6.554], [10.23, 10.339, 12.12], [0.972, 0.906, 5.278], [4.108, 8.283, 10.197], [0.024, 10.211, 5.856], [1.426, 5.736, 13.794], [4.045, 9.175, 6.325], [4.827, 1.901, 10.908], [6.815, 3.069, 7.334], [0.403, 8.743, 5.335], [2.076, 5.134, 7.694], [9.358, 0.05, 8.546], [3.682, 5.298, 7.916], [0.218, 3.483, 5.141], [10.279, 6.094, 5.452], [7.656, 1.917, 5.215], [3.319, 6.872, 10.472], [0.818, 8.009, 12.567], [9.954, 4.681, 11.702], [3.45, 2.661, 10.491], [0.621, 7.326, 6.075], [3.858, 5.641, 9.53], [7.383, 4.565, 11.579], [5.09, 9.552, 9.97], [6.551, 9.14, 10.55], [2.228, 7.192, 5.864], [10.438, 8.851, 11.508], [4.264, 2.882, 6.025], [7.805, 0.562, 6.079], [8.265, 0.832, 7.624], [10.125, 1.253, 11.333], [8.409, 3.39, 9.586], [6.001, 2.255, 9.836], [6.435, 10.212, 6.075], [4.238, 3.925, 7.283], [2.04, 7.138, 13.219], [4.31, 6.599, 7.163], [1.705, 6.792, 10.062], [3.308, 7.849, 6.873], [1.965, 3.115, 10.958], [1.139, 7.826, 8.946], [9.825, 0.936, 9.777], [7.058, 3.302, 5.763], [7.899, 8.346, 10.164], [3.164, 6.778, 12.109], [5.545, 3.432, 5.146], [0.199, 7.421, 7.659], [8.962, 2.249, 11.849], [1.525, 6.98, 18.669], [9.838, 2.476, 16.888], [4.227, 3.72, 21.333], [0.345, 3.723, 22.808], [2.884, 9.62, 15.546], [0.578, 1.889, 15.342], [5.643, 5.475, 20.85], [3.113, 5.47, 21.045], [2.787, 0.218, 22.856], [7.402, 2.632, 15.202], [6.891, 1.969, 22.434], [8.36, 7.085, 16.644], [8.364, 5.47, 21.046], [6.892, 8.968, 22.434], [1.137, 3.439, 14.267], [6.973, 7.855, 17.752], [1.858, 1.963, 17.017], [8.036, 7.218, 22.857], [5.596, 3.723, 22.805], [5.64, 1.973, 20.848], [5.398, 1.821, 14.428], [1.642, 8.967, 22.435], [4.314, 0.266, 14.793], [4.466, 8.757, 16.838], [1.642, 5.469, 22.436], [4.228, 7.22, 21.335], [9.583, 7.232, 19.219], [7.021, 3.183, 18.166], [1.642, 1.969, 22.434], [0.346, 0.222, 22.807], [5.133, 2.324, 12.484], [9.479, 3.72, 21.334], [9.478, 7.221, 21.334], [0.345, 7.224, 22.81], [0.391, 1.974, 20.85], [9.308, 1.25, 14.605], [1.994, 9.039, 17.315], [3.199, 7.3, 17.674], [0.166, 5.473, 18.794], [3.114, 8.969, 21.046], [4.436, 0.227, 19.246], [8.19, 3.778, 16.805], [8.037, 0.218, 22.856], [1.577, 4.015, 18.478], [5.793, 1.795, 18.843], [10.305, 0.263, 18.968], [2.786, 7.216, 22.858], [3.113, 1.971, 21.044], [7.03, 0.549, 14.328], [8.364, 8.97, 21.045], [5.645, 9.094, 18.604], [2.788, 3.719, 22.859], [8.131, 7.602, 14.692], [9.477, 0.22, 21.332], [4.431, 2.991, 15.715], [3.204, 3.565, 17.264], [6.693, 0.222, 18.053], [4.227, 0.22, 21.333], [5.595, 0.224, 22.806], [0.393, 5.474, 20.851], [8.364, 1.971, 21.044], [5.595, 7.223, 22.809], [0.302, 8.81, 18.525], [0.392, 8.973, 20.85], [4.374, 7.434, 19.187], [1.349, 0.146, 14.902], [6.892, 5.469, 22.435], [5.642, 8.973, 20.851], [9.53, 5.406, 17.121], [7.29, 5.365, 16.021], [8.038, 3.719, 22.858], [0.408, 2.193, 18.62], [2.683, 7.976, 14.447], [4.285, 3.196, 18.821], [6.598, 7.011, 13.316], [9.637, 3.673, 19.232], [1.517, 4.413, 13.395], [6.352, 9.097, 15.418], [3.322, 5.535, 16.742], [5.244, 5.582, 15.685], [4.574, 0.3, 10.868], [4.685, 4.648, 12.704], [9.643, 9.385, 14.654], [9.79, 8.5, 16.88], [9.212, 6.078, 13.258], [7.986, 1.45, 14.712]]}, "structure_after_r2SCAN": {"cell_angstrom": [10.5, 10.5, 28.0], "elements": "O Si Si O O Si Si O O Si O O Si O O O O O Si O O O O O O O O O Si O O Si O O O Si Si O O O Si O O O Si O O Si O O Si Si Si O Si O O O O Si O O Si Si Si O Si Si O O O O O O Hf O Hf Hf O O O O Hf Hf O Hf O O O O O O Hf Hf O O Hf Hf O O Hf O O Hf Hf O O O O Hf Hf O O Hf O O Hf O O O O O Hf O O Hf O Hf O Hf O O O O Hf O O O Hf O O O O Hf O O Ag O B Ag O Ag O Ag Ag O Ag B", "tags": "01110100000101101000111101010101000000001111011110100011100101011101100111221122212122111222121122112212222111121121112212121211122222121122112111111111111111", "positions_angstrom": [[0.079, 10.281, 7.493], [8.57, 3.815, 11.063], [6.466, 5.72, 10.365], [1.038, 3.681, 9.674], [1.404, 2.57, 7.29], [6.777, 3.388, 8.89], [5.028, 10.358, 6.858], [2.867, 2.865, 5.179], [10.083, 4.404, 7.513], [9.795, 4.608, 5.902], [2.537, 8.238, 8.262], [6.13, 4.864, 9.044], [1.362, 2.436, 5.668], [8.93, 8.105, 11.373], [0.825, 2.061, 11.751], [9.0, 10.304, 5.334], [7.396, 6.895, 9.757], [5.268, 10.115, 8.437], [1.043, 3.939, 8.089], [8.203, 4.44, 5.55], [8.574, 9.213, 9.016], [5.258, 6.337, 11.264], [2.199, 4.248, 12.127], [0.505, 8.901, 9.934], [4.459, 1.349, 6.554], [10.001, 10.332, 11.906], [0.972, 0.906, 5.278], [4.109, 8.324, 10.186], [0.024, 10.211, 5.856], [1.328, 5.782, 13.726], [4.045, 9.175, 6.325], [4.675, 1.956, 10.833], [6.815, 3.069, 7.334], [0.403, 8.743, 5.335], [2.076, 5.134, 7.694], [9.358, 0.05, 8.546], [3.682, 5.298, 7.916], [0.218, 3.483, 5.141], [10.279, 6.094, 5.452], [7.656, 1.917, 5.215], [3.488, 6.838, 10.58], [0.787, 8.139, 12.588], [9.788, 4.615, 11.668], [3.21, 2.543, 10.466], [0.621, 7.326, 6.075], [3.797, 5.586, 9.517], [7.18, 4.672, 11.429], [5.083, 9.585, 9.976], [6.538, 9.212, 10.622], [2.228, 7.192, 5.864], [10.391, 8.83, 11.432], [4.264, 2.882, 6.025], [7.805, 0.562, 6.079], [8.265, 0.832, 7.624], [9.926, 1.315, 11.269], [8.286, 3.506, 9.472], [5.826, 2.387, 9.773], [6.435, 10.212, 6.075], [4.238, 3.925, 7.283], [1.953, 7.228, 13.256], [4.31, 6.599, 7.163], [1.81, 6.819, 10.136], [3.308, 7.849, 6.873], [1.801, 3.15, 10.984], [1.185, 7.759, 8.967], [9.92, 1.045, 9.671], [7.058, 3.302, 5.763], [7.845, 8.38, 10.178], [3.148, 6.913, 12.228], [5.545, 3.432, 5.146], [0.199, 7.421, 7.659], [8.631, 2.245, 11.598], [1.472, 6.728, 17.708], [9.916, 2.118, 16.153], [4.07, 3.441, 20.479], [0.188, 3.444, 21.953], [2.848, 9.894, 15.301], [0.701, 1.753, 14.606], [5.485, 5.196, 19.996], [2.956, 5.191, 20.191], [2.63, -0.06, 22.001], [7.473, 2.478, 14.765], [6.734, 1.69, 21.579], [8.385, 6.83, 16.26], [8.207, 5.192, 20.191], [6.734, 8.69, 21.579], [1.764, 3.493, 14.362], [6.962, 7.627, 17.292], [1.968, 1.431, 16.319], [7.879, 6.94, 22.003], [5.439, 3.444, 21.951], [5.483, 1.694, 19.994], [5.517, 1.575, 14.095], [1.485, 8.689, 21.581], [4.353, 0.089, 14.191], [4.446, 8.63, 16.11], [1.484, 5.19, 21.582], [4.071, 6.942, 20.48], [9.491, 6.897, 18.324], [7.016, 2.883, 17.708], [1.484, 1.69, 21.579], [0.189, -0.056, 21.952], [5.012, 2.461, 12.372], [9.322, 3.441, 20.479], [9.321, 6.943, 20.479], [0.188, 6.946, 21.955], [0.234, 1.695, 19.996], [9.409, 1.368, 13.819], [2.011, 9.082, 16.961], [3.11, 7.162, 16.683], [0.252, 5.188, 17.961], [2.957, 8.69, 20.191], [4.278, -0.007, 18.409], [8.308, 3.474, 16.454], [7.88, -0.06, 22.002], [1.513, 3.621, 17.685], [5.518, 1.603, 17.825], [10.093, -0.024, 18.21], [2.629, 6.938, 22.004], [2.956, 1.693, 20.19], [7.17, 0.543, 13.56], [8.206, 8.692, 20.191], [5.526, 8.86, 17.856], [2.63, 3.44, 22.005], [7.965, 7.444, 14.367], [9.32, -0.058, 20.478], [4.722, 2.196, 15.854], [3.128, 3.312, 16.551], [6.489, 0.008, 17.078], [4.07, -0.058, 20.478], [5.438, -0.054, 21.952], [0.236, 5.196, 19.997], [8.207, 1.692, 20.189], [5.438, 6.944, 21.954], [0.265, 8.582, 17.815], [0.235, 8.694, 19.995], [4.196, 7.189, 18.283], [1.424, 0.046, 14.084], [6.735, 5.19, 21.581], [5.485, 8.694, 19.996], [9.68, 5.115, 16.304], [7.31, 5.09, 15.752], [7.88, 3.44, 22.004], [0.4, 1.806, 17.872], [2.514, 7.908, 14.635], [4.101, 3.162, 18.205], [6.309, 7.057, 13.091], [9.567, 3.381, 18.337], [1.724, 4.507, 13.403], [6.57, 9.23, 14.993], [3.311, 5.254, 15.932], [5.364, 5.255, 15.663], [4.555, 0.347, 10.844], [4.71, 4.721, 12.912], [9.427, 9.481, 14.336], [9.834, 8.272, 16.126], [9.047, 6.022, 13.112], [8.079, 1.468, 14.028]]}, "run_times": ["melt and quench of 2 cells with the learned potential PET-MAD, 64 runs (158 atoms): 3,214 to 6,331 s each on 4 vCPUs (AMD EPYC, Intel Xeon).", "r²SCAN relaxation, 126 runs (158 atoms): 135 to 856 s each on 16 vCPUs (AMD EPYC, Intel Xeon).", "HSE06 single point, 4 runs (158 atoms): 378 to 540 s each on 16 vCPUs (AMD EPYC)."]}